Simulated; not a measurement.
{"series": "A radical breaks one of a surface atom's bonds (the etchant: CF₃; the surface: amorphous SiO₂ with 4.1 F per nm²; the site: 1; the atom's end groups at first: F; the atom that the radical attacks: the reacting one; the kind of bond: one to the solid; the earlier steps' gas: HF)", "what_changes": "the number of earlier steps on that atom", "about": "These values are gathered from the members' own records, and the series may have further members that aren't given here. A pair of members is compared in the methods that have both. The methods disagree on it if two put it in opposite orders, each by more than any stated margin, and it's otherwise too close to tell if one is within that margin. Signs are counted likewise. A percentage is null where the mean size is within the margin. Agreement between methods doesn't show that they're right.", "quantities": [{"quantity": "the barrier from the lowest earlier minimum on the surface to the saddle, in eV"}, {"quantity": "the largest rise on the whole way from the reactants to the products, any desorption included, in eV", "methods_and_checks": ["Plane-wave PAW DFT on slabs in the DFT code, with no zero-point terms. A learned potential proposed the structures, r²SCAN+rVV10 converged them, and any other method is a single point on those. For five abstractions of H from silanes and germane by H or Br atoms in the gas, whose measured activation energies are 0.03 to 0.22 eV, r²SCAN+rVV10 and HSE06-D3(BJ) gave no barrier, and CCSD(T) on r²SCAN+rVV10's paths was 67% too low, so all missed our mark. The highest step of one atom's removal didn't predict the measured activation energies of eight whole etches of Si and SiO₂, and missed our mark. Three of those, all by halogens or their atoms, had a stage for which no path to a stable product was found, and the other five were off by 0.8 eV on average (about 80%). RPBE has no dispersion term, so can put a state that dispersion binds, as it does a large adsorbed molecule, far too high. The methods' agreement is therefore also counted without it. A value “on a cluster” is a hybrid's on the slab, corrected to the named method on a cluster that is cut from it, and so isn't independent of that hybrid's."]}, {"quantity": "the saddle's energy from the gas, in eV"}, {"quantity": "the adsorption energy, in eV", "methods_and_checks": ["Plane-wave PAW DFT on slabs in the DFT code, with no zero-point terms. A learned potential proposed the structures, r²SCAN+rVV10 converged them, and any other method is a single point on those. For five abstractions of H from silanes and germane by H or Br atoms in the gas, whose measured activation energies are 0.03 to 0.22 eV, r²SCAN+rVV10 and HSE06-D3(BJ) gave no barrier, and CCSD(T) on r²SCAN+rVV10's paths was 67% too low, so all missed our mark. The highest step of one atom's removal didn't predict the measured activation energies of eight whole etches of Si and SiO₂, and missed our mark. Three of those, all by halogens or their atoms, had a stage for which no path to a stable product was found, and the other five were off by 0.8 eV on average (about 80%). RPBE has no dispersion term, so can put a state that dispersion binds, as it does a large adsorbed molecule, far too high. The methods' agreement is therefore also counted without it. A value “on a cluster” is a hybrid's on the slab, corrected to the named method on a cluster that is cut from it, and so isn't independent of that hybrid's."], "agreement": {"margin": 0.03, "all methods but CCSD(T) on a cluster and RPBE and ωB97M-V on a cluster": {"on_each_pair's_order": {"agree": 1, "disagree": 0}}, "all methods": {"on_each_pair's_order": {"agree": 1, "disagree": 0}}, "HSE06-D3(BJ) against r²SCAN+rVV10": {"on_each_pair's_order": {"agree": 1, "disagree": 0}, "mean_difference": 0.145, "mean_absolute_difference_as_percent_of_the_mean_size": 46.0}, "rev-vdW-DF2 against r²SCAN+rVV10": {"on_each_pair's_order": {"agree": 1, "disagree": 0}, "mean_difference": 0.125, "mean_absolute_difference_as_percent_of_the_mean_size": 39.7}, "CCSD(T) on a cluster against r²SCAN+rVV10": {"on_each_pair's_order": {"agree": 1, "disagree": 0}, "mean_difference": 0.135, "mean_absolute_difference_as_percent_of_the_mean_size": 42.9}, "RPBE against r²SCAN+rVV10": {"on_each_pair's_order": {"agree": 1, "disagree": 0}, "mean_difference": 0.64, "mean_absolute_difference_as_percent_of_the_mean_size": 203.2}, "ωB97M-V on a cluster against r²SCAN+rVV10": {"on_each_pair's_order": {"agree": 1, "disagree": 0}, "mean_difference": 0.13, "mean_absolute_difference_as_percent_of_the_mean_size": 41.3}}}, {"quantity": "the reaction energy, in eV", "methods_and_checks": ["Plane-wave PAW DFT on slabs in the DFT code, with no zero-point terms. A learned potential proposed the structures, r²SCAN+rVV10 converged them, and any other method is a single point on those. For five abstractions of H from silanes and germane by H or Br atoms in the gas, whose measured activation energies are 0.03 to 0.22 eV, r²SCAN+rVV10 and HSE06-D3(BJ) gave no barrier, and CCSD(T) on r²SCAN+rVV10's paths was 67% too low, so all missed our mark. The highest step of one atom's removal didn't predict the measured activation energies of eight whole etches of Si and SiO₂, and missed our mark. Three of those, all by halogens or their atoms, had a stage for which no path to a stable product was found, and the other five were off by 0.8 eV on average (about 80%). RPBE has no dispersion term, so can put a state that dispersion binds, as it does a large adsorbed molecule, far too high. The methods' agreement is therefore also counted without it. A value “on a cluster” is a hybrid's on the slab, corrected to the named method on a cluster that is cut from it, and so isn't independent of that hybrid's."], "agreement": {"margin": 0.03, "all methods but CCSD(T) on a cluster and RPBE and ωB97M-V on a cluster": {"on_each_pair's_order": {"agree": 1, "disagree": 0}}, "all methods": {"on_each_pair's_order": {"agree": 0, "disagree": 1}}, "HSE06-D3(BJ) against r²SCAN+rVV10": {"on_each_pair's_order": {"agree": 1, "disagree": 0}, "mean_difference": 0.05, "mean_absolute_difference_as_percent_of_the_mean_size": 2.0}, "rev-vdW-DF2 against r²SCAN+rVV10": {"on_each_pair's_order": {"agree": 1, "disagree": 0}, "mean_difference": -0.19, "mean_absolute_difference_as_percent_of_the_mean_size": 7.5}, "CCSD(T) on a cluster against r²SCAN+rVV10": {"on_each_pair's_order": {"agree": 1, "disagree": 0}, "mean_difference": 0.155, "mean_absolute_difference_as_percent_of_the_mean_size": 6.1}, "RPBE against r²SCAN+rVV10": {"on_each_pair's_order": {"agree": 0, "disagree": 1}, "mean_difference": -0.37, "mean_absolute_difference_as_percent_of_the_mean_size": 22.8}, "ωB97M-V on a cluster against r²SCAN+rVV10": {"on_each_pair's_order": {"agree": 1, "disagree": 0}, "mean_difference": -0.03, "mean_absolute_difference_as_percent_of_the_mean_size": 1.2}}}]}